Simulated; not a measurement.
{"formula": "Y4Fe4Al", "space_group": "C2/m", "property": "Bader charges", "method": {"name": "r²SCAN, with Bader's analysis of the density", "program": "our DFT code", "known_error": "In our tests on over 100 crystals, our DFT code's and VASP's mean charges of an element differed by 0.01 e in the median, and by about 0.3 e at most, in perchlorates, where our DFT code's match a calculation with all the electrons."}, "notes": ["A Bader charge is not an oxidation state: in a salt it's usually smaller, and in an alloy it also counts how the atoms share the space.", "Our own script averages the atoms' charges, and gives any maximum of the density on a bond between two like atoms of a non-metal or metalloid to those atoms.", "Electrons between the atoms, as in an electride, count as an atom's unless the density has a maximum there.", "The remaining notes are on the crystal's structure and ground state.", "r²SCAN puts the magnetic metals Cr, Fe and Co too low in energy beside many of their compounds, so one that has been made can seem unstable, most of all where that element is among its competing phases.", "r²SCAN can give a metal moments that are too large, or that the real one lacks, and can choose the wrong order."], "values": {"mean_charges_e": {"Y": 1.42, "Fe": -1.45, "Al": 0.13}, "mean_basin_volumes_Å3": {"Y": 17.8, "Fe": 24.8, "Al": 18.2}}, "structure": {"cell": {"a": 10.561, "b": 4.217, "c": 9.021, "beta": 110.01}, "sites": [["Y", "4i", 0.112, 0, 0.3814], ["Y", "4i", 0.2377, 0, 0.8406], ["Fe", "4i", 0.4102, 0, 0.3809], ["Fe", "4i", 0.4693, 0, 0.1398], ["Al", "2a", 0, 0, 0]], "relaxed_in": "r²SCAN", "starting_structure": "a calculated one from the Open Quantum Materials Database"}, "ground_state": {"method": "r²SCAN", "program": "our DFT code", "energy_above_hull_meV_per_atom": 124, "magnetic_order": "antiferromagnetic"}, "run_times": {"this_property": ["Our DFT code, r²SCAN single point with Bader charges (18 atoms, 288 k-points, spin-polarised): 72 s on 16 vCPUs (AMD EPYC)."]}}